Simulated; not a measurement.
{"series": "The residual resistivity of amorphous Mo–Si–C with about 25 at.% C", "what_changes": "the share of Si, in place of Mo", "about": "These values are gathered from the members' own records, and the series may have further members that aren't given here. A pair of members is compared in the methods that have both. The methods disagree on it if two put it in opposite orders, each by more than any stated margin, and it's otherwise too close to tell if one is within that margin. Signs are counted likewise. A percentage is null where the mean size is within the margin. Agreement between methods doesn't show that they're right.", "quantities": [{"quantity": "the residual resistivity, in µΩ·cm", "methods_and_checks": ["The Kubo–Greenwood formula on plane-wave DFT in VASP, with our own extrapolation from an added scattering rate η to none, in three glasses of about 140 atoms that a learned potential quenched, with their atoms at rest after relaxations by a learned potential and then PBEsol. The cells' scatter leaves a value unsure by several per cent or more, in all the methods alike, so close members' order is unsure. We haven't tested the size of the glass's cell, or the speed of its quench. This method missed its lab check on glasses. r²SCAN (or PBEsol, for one with moments) was off by a factor of 1.5 on average, where our limit for passing is 1.35, against the measured resistivities of 14 amorphous alloys of transition metals with Si, Al or N. It was too low for 12 of them, and sevenfold too low for the richest in Si. It also put two of Ti with Si in the wrong order, among three pairs that differ only in composition. All were of two elements, only one had N, and none had Cu, Ru, Rh, Ir, B, C, O or two transition metals."], "members": [{"member": "15.0 at.% Si", "note": "Up to 2 of a cell's light atoms ended within 1.6 Å of another, and so are bonded to each other.", "r²SCAN": 163.0, "PBEsol": 156.0, "LDA": 155.0}, {"member": "30.0 at.% Si", "note": "Up to 12 of a cell's light atoms ended within 1.6 Å of another, and so are bonded to each other.", "r²SCAN": 219.0, "PBEsol": 207.0, "LDA": 206.0}, {"member": "45.0 at.% Si", "note": "Above about 300 µΩ·cm, localisation and the functionals' too small gaps matter, so the true value may be far higher. In our lab check, glasses with 65% of Si or more came out too low, by up to sevenfold. Up to 21 of a cell's light atoms ended within 1.6 Å of another, and so are bonded to each other.", "r²SCAN": 310.0, "PBEsol": 288.0, "LDA": 288.0}], "agreement": {"margin": 10.0, "all methods": {"on_each_member's_sign": {"agree": 3, "disagree": 0}, "on_each_pair's_order": {"agree": 3, "disagree": 0}}, "PBEsol against r²SCAN": {"on_each_member's_sign": {"agree": 3, "disagree": 0}, "on_each_pair's_order": {"agree": 3, "disagree": 0}, "mean_difference": -13.7, "mean_absolute_difference_as_percent_of_the_mean_size": 5.9, "mean_absolute_difference_in_changes_between_members_as_percent_of_their_mean_size": 10.2}, "LDA against r²SCAN": {"on_each_member's_sign": {"agree": 3, "disagree": 0}, "on_each_pair's_order": {"agree": 3, "disagree": 0}, "mean_difference": -14.3, "mean_absolute_difference_as_percent_of_the_mean_size": 6.2, "mean_absolute_difference_in_changes_between_members_as_percent_of_their_mean_size": 9.5}}}]}